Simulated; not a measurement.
{"formula": "Ga2TeSe2", "space_group": "Cc", "property": "electronic permittivity and Born charges", "method": {"name": "HSE06 perturbation theory, with the ions held, on the structure from r²SCAN+rVV10", "program": "dft", "known_error": "In our tests of HSE06 on 19 crystals without moments, the electronic permittivity was typically 2% from the measured one, and at worst 35% too low."}, "notes": ["The indices and the reflectance, at normal incidence, hold well below the gap and above the vibrations, and the polarisability is by Clausius and Mossotti's relation. A single permittivity is a mean over directions, and the single index and the reflectance follow from the mean electronic permittivity. The principal indices are listed lowest first, and the birefringence is their spread.", "Tensors have x along a and y in the plane of a and b, and a Born tensor is that of the atom at its site's listed position, with a row for each direction of the field. An element's sites are numbered in the structure's order.", "The structure's stability wasn't tested in HSE06.", "The values leave out spin–orbit coupling.", "The remaining notes are on the crystal's structure and ground state.", "The gap in r²SCAN+rVV10 is typically 20 to 30% too narrow, by our tests."], "caution": "Some of these results are doubtful; see the notes after them.", "values": {"electronic_permittivity": 7.07, "refractive_index": 2.66, "principal_refractive_indices": [2.619, 2.637, 2.718], "birefringence": 0.098, "reflectance_below_the_gap": 0.206, "electronic_polarisability_Å3_per_formula_unit": 21.9, "electronic_permittivity_tensor": [[6.91, 0, -0.15], [0, 6.95, 0], [-0.15, 0, 7.34]], "born_charges_e": [{"site": "Ga1", "mean": 2.65, "tensor": [[2.51, 0.34, 0.03], [-0.67, 2.73, 0.3], [-0.41, 0.18, 2.7]]}, {"site": "Ga2", "mean": 2.57, "tensor": [[2.51, 0.47, -0.37], [-0.55, 2.5, 0.04], [0.07, 0.5, 2.71]]}, {"site": "Te", "mean": -1.49, "tensor": [[-0.97, -0.54, 0.51], [-0.45, -1.69, -0.18], [0.39, -0.17, -1.81]]}, {"site": "Se1", "mean": -1.72, "tensor": [[-1.64, -0.6, -0.24], [-0.51, -2.29, 0.11], [-0.17, 0.1, -1.25]]}, {"site": "Se2", "mean": -2.0, "tensor": [[-2.41, 0.09, 0.06], [0.01, -1.25, 0.52], [0.12, 0.5, -2.35]]}]}, "structure": {"cell": {"a": 11.899, "b": 7.017, "c": 7.638, "beta": 120.88}, "sites": [["Ga", "4a", 0, 0.0547, 0], ["Ga", "4a", 0.1673, 0.3934, 0.5057], ["Te", "4a", 0.0171, 0.4164, 0.1082], ["Se", "4a", 0.2065, 0.0895, 0.6528], ["Se", "4a", 0.3642, 0.4118, 0.1246]], "relaxed_in": "r²SCAN+rVV10", "starting_structure": "a calculated one from the Open Quantum Materials Database"}, "ground_state": {"method": "r²SCAN+rVV10", "program": "dft", "energy_above_hull_meV_per_atom": 26, "magnetic_order": "none"}, "notes_on_the_results": {"notes": ["Those differ slightly, which adds to the error of any difference between the runs, and can by itself fail a check.", "The field's first k-mesh was too coarse, so HSE06's response is from a finer one.", "The remaining notes are on the crystal's structure and ground state.", "The crystal lies 26 meV per atom above another structure of this formula, one from the Materials Project in space group I4_1md."]}, "run_times": {"this_property": ["HSE06 single point (10 atoms, 16 k-points): 22 s on 16 vCPUs (Intel Xeon).", "HSE06 DFPT permittivity and Born charges with their ground state (10 atoms, 16 k-points): 10 min on 16 vCPUs (Intel Xeon).", "r²SCAN DFPT permittivity and Born charges with their ground state (10 atoms, 16 k-points): 2.1 min on 4 vCPUs (AMD EPYC).", "r²SCAN DFPT permittivity and Born charges with their ground state (10 atoms, 60 k-points, further k-points of its own for the field's response): 44 s on 16 vCPUs (AMD EPYC).", "HSE06 DFPT permittivity and Born charges with their ground state (10 atoms, 4×4×4 k-mesh, further k-points of its own for the field's response): 2.8 min on 32 vCPUs (AMD EPYC).", "Together these used 4.7 vCPU-hours."]}}